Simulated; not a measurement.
{"formula": "NaY(PO4)F", "space_group": "C2/m", "property": "point defect", "of": {"defect": "Cl on O's site", "site": ["O", "4i", 0.2411, 0, 0.992]}, "method": {"name": "HSE06 supercell at one k-point, with the atoms held where r²SCAN left them after a search in PBEsol, and corrected for its size", "program": "VASP 6.6.1, with our DFT code for the band gap and the permittivities, and pydefect 0.10.1 for the correction"}, "notes": ["Only the nearest neighbours are listed, so longer bonds may be left out.", "The remaining notes are on the crystal's structure and ground state.", "The gap in r²SCAN is typically 20 to 30% too narrow, by our tests."], "caution": "Some of these results are doubtful; see the notes after them.", "structure": {"cell": {"a": 8.916, "b": 6.936, "c": 6.472, "beta": 105.99}, "sites": [["Na", "4g", 0, 0.205, 0], ["Y", "4i", 0.2172, 0, 0.6175], ["P", "4i", 0.346, 0, 0.2233], ["O", "4i", 0.2411, 0, 0.992], ["O", "4i", 0.4821, 0, 0.7744], ["O", "8j", 0.1938, 0.3243, 0.6544], ["F", "4i", 0.0192, 0, 0.3096]], "relaxed_in": "r²SCAN", "starting_structure": "a calculated one from the Materials Project"}, "values": {"host_band_gap_eV": 7.52, "stable_charges": [1, -1], "transition_levels": [{"charges": "+1/-1", "above_valence_band_eV": 4.89, "below_conduction_band_eV": 2.63}]}, "ground_state": {"method": "r²SCAN", "program": "our DFT code", "energy_above_hull_meV_per_atom": 2, "magnetic_order": "none"}, "notes_on_the_results": {"notes": ["Charges from +1 to −1 were calculated, in a supercell of 64 atoms whose images lie 9.5 Å apart. There, at one mean-value k-point, away from Γ, VASP relaxed 13 defect structures with PBEsol, and then, with r²SCAN, the best at each charge that the defect held. A relaxation stops, often at its first step in the second functional, once it is predicted to gain under 4 meV more in the first or 8 meV in the second, and that gain is counted. One that runs out of steps may have up to 50 meV left. The size correction (after Kumagai and Oba) uses a static permittivity of 8.4 to 12.1 by axis. Of three sites it is on the one that is lowest at a charge of +1, by 0.53 and 0.73 eV in PBEsol. Its other charges were started only there, and on another site its levels may differ.", "VASP then ran HSE06 on three of the defect's structures and on the perfect cell, with the atoms held. Those are the states that were stable in r²SCAN or might become so, and the hybrid hasn't tested any other charge. The valence-band top is the perfect cell's highest level, moved by r²SCAN's step from its k-point to the true top, and the gap of 7.5 eV is HSE06's by our DFT code.", "As the Fermi level rises through the gap, the defect's charge goes from +1 to −1. (+1/−1) lies 4.89 eV above the valence-band top and 2.63 eV below the conduction-band bottom. It takes more than one electron at once (negative U), and there the charge 0 lies 0.50 eV higher.", "Counting from the valence-band top, the study from r²SCAN's energies, in the same gap, has (+1/−1) at 4.84 eV.", "At a charge of +1, it has 1 P at 2.03 Å, 2 Na at 2.73 Å and 1 Y at 2.74 Å, where O had 1 P at 1.53 Å, 1 Y at 2.37 Å and 2 Na at 2.59 Å, and lies 0.3 Å off the site. At a charge of −1, it has 2 F at 2.61 to 3.03 Å, 1 Y at 2.62 Å, 4 Na at 2.69 to 2.89 Å, 6 O at 2.86 to 3.17 Å and 1 P at 3.01 Å, where O had 1 P at 1.53 Å, 1 Y at 2.37 Å, 6 O at 2.51 to 3.08 Å, 4 Na at 2.59 to 3.07 Å and 2 F at 2.59 to 3.22 Å, and lies 0.3 Å off the site, and one P atom has moved 1.4 Å away from the defect's site.", "HSE06 often makes so wide a gap too narrow, by a few tenths of an eV or, in the widest, by over 2 eV, so levels may lie further from one edge or both than is given, and one just inside the true gap may be missed."], "on_the_method": {"known_error": "Twenty donors' levels were 0.13 eV from measured ones on average, but the eight deeper than 0.1 eV were 0.3 off and the worst 1.2."}}, "run_times": {"this_property": ["Our DFT code, r²SCAN single point (16 atoms, 48 k-points): 9 s on 4 vCPUs (Intel Xeon).", "Our DFT code, HSE06 single point with band energies (16 atoms, 30 k-points, bands at 2 k-points): 37 s on 16 vCPUs (Intel Xeon).", "Our DFT code, r²SCAN single point with band energies (16 atoms, 100 k-points, bands at 4 k-points): 13 s on 4 vCPUs (Intel Xeon).", "Our DFT code, r²SCAN DFPT Γ-point phonons, permittivity and Born charges with their ground state (16 atoms, 48 k-points, further k-points of its own for the field's response): 28 s on 16 vCPUs (AMD EPYC).", "pydefect, finite-size charge corrections, 14 runs: 2 to 3 s each on 4 vCPUs (Intel Xeon), summing to 30 s.", "Its runs, timed or not, include those on the perfect crystal, and the semilocal search for the defect's structures."]}}